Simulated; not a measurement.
{"formula": "C32H34B2N4O4", "space_group": "P-1", "property": "electric field gradients and quadrupole couplings", "method": {"name": "r²SCAN+rVV10", "program": "dft", "known_error": "In our tests on 74 crystals, 83 quadrupole couplings of various elements lay typically 10% from the measured ones, and within 25% four times in five, though small ones can be far off."}, "notes": ["The gradients are for atoms at rest. Vzz is the tensor's principal value of largest size. A coupling is the size of eQVzz/h, for the isotope's tabulated quadrupole moment Q (Stone, IAEA, INDC(NDS)-0833, 2021). A site's number counts its element's sites in the structure's order.", "Our tests had no ²H, and no ¹⁴N in a molecule. Where water or a CH₃, NH₃ or NH₄ group turns, a measured coupling is an average, and can be far smaller."], "caution": "The crystal's structure or ground state is in some doubt; see the notes after the results.", "values": {"sites": {"C1": {"Vzz_1e21_V_per_m2": 3.17, "asymmetry": 0.38}, "C2": {"Vzz_1e21_V_per_m2": 3.61, "asymmetry": 0.19}, "C3": {"Vzz_1e21_V_per_m2": 0.51, "asymmetry": 0.52}, "C4": {"Vzz_1e21_V_per_m2": 3.41, "asymmetry": 0.25}, "C5": {"Vzz_1e21_V_per_m2": 2.91, "asymmetry": 0.59}, "C6": {"Vzz_1e21_V_per_m2": 2.6, "asymmetry": 0.42}, "C7": {"Vzz_1e21_V_per_m2": 2.3, "asymmetry": 0.25}, "C8": {"Vzz_1e21_V_per_m2": 2.94, "asymmetry": 0.34}, "C9": {"Vzz_1e21_V_per_m2": 0.54, "asymmetry": 0.44}, "C10": {"Vzz_1e21_V_per_m2": 2.98, "asymmetry": 0.6}, "C11": {"Vzz_1e21_V_per_m2": 0.48, "asymmetry": 0.26}, "C12": {"Vzz_1e21_V_per_m2": 2.97, "asymmetry": 0.42}, "C13": {"Vzz_1e21_V_per_m2": 2.67, "asymmetry": 0.49}, "C14": {"Vzz_1e21_V_per_m2": 2.22, "asymmetry": 0.21}, "C15": {"Vzz_1e21_V_per_m2": 2.99, "asymmetry": 0.27}, "C16": {"Vzz_1e21_V_per_m2": 2.17, "asymmetry": 0.41}, "H1": {"Vzz_1e21_V_per_m2": 2.8, "asymmetry": 0.03, "isotope": "2H", "quadrupole_coupling_size_MHz": 0.193, "highest_NQR_line_MHz": 0.146}, "H2": {"Vzz_1e21_V_per_m2": 2.88, "asymmetry": 0.06, "isotope": "2H", "quadrupole_coupling_size_MHz": 0.199, "highest_NQR_line_MHz": 0.152}, "H3": {"Vzz_1e21_V_per_m2": 2.8, "asymmetry": 0.03, "isotope": "2H", "quadrupole_coupling_size_MHz": 0.194, "highest_NQR_line_MHz": 0.147}, "H4": {"Vzz_1e21_V_per_m2": 2.67, "asymmetry": 0.06, "isotope": "2H", "quadrupole_coupling_size_MHz": 0.184, "highest_NQR_line_MHz": 0.141}, "H5": {"Vzz_1e21_V_per_m2": 2.91, "asymmetry": 0.09, "isotope": "2H", "quadrupole_coupling_size_MHz": 0.201, "highest_NQR_line_MHz": 0.155}, "H6": {"Vzz_1e21_V_per_m2": 2.78, "asymmetry": 0.03, "isotope": "2H", "quadrupole_coupling_size_MHz": 0.192, "highest_NQR_line_MHz": 0.145}, "H7": {"Vzz_1e21_V_per_m2": 2.83, "asymmetry": 0.05, "isotope": "2H", "quadrupole_coupling_size_MHz": 0.196, "highest_NQR_line_MHz": 0.149}, "H8": {"Vzz_1e21_V_per_m2": 2.8, "asymmetry": 0.04, "isotope": "2H", "quadrupole_coupling_size_MHz": 0.194, "highest_NQR_line_MHz": 0.147}, "H9": {"Vzz_1e21_V_per_m2": 2.88, "asymmetry": 0.05, "isotope": "2H", "quadrupole_coupling_size_MHz": 0.199, "highest_NQR_line_MHz": 0.152}, "H10": {"Vzz_1e21_V_per_m2": 2.74, "asymmetry": 0.04, "isotope": "2H", "quadrupole_coupling_size_MHz": 0.19, "highest_NQR_line_MHz": 0.144}, "H11": {"Vzz_1e21_V_per_m2": 2.88, "asymmetry": 0.07, "isotope": "2H", "quadrupole_coupling_size_MHz": 0.199, "highest_NQR_line_MHz": 0.153}, "H12": {"Vzz_1e21_V_per_m2": 2.75, "asymmetry": 0.03, "isotope": "2H", "quadrupole_coupling_size_MHz": 0.19, "highest_NQR_line_MHz": 0.144}, "H13": {"Vzz_1e21_V_per_m2": 2.75, "asymmetry": 0.02, "isotope": "2H", "quadrupole_coupling_size_MHz": 0.19, "highest_NQR_line_MHz": 0.143}, "H14": {"Vzz_1e21_V_per_m2": 2.88, "asymmetry": 0.09, "isotope": "2H", "quadrupole_coupling_size_MHz": 0.199, "highest_NQR_line_MHz": 0.154}, "H15": {"Vzz_1e21_V_per_m2": 2.76, "asymmetry": 0.03, "isotope": "2H", "quadrupole_coupling_size_MHz": 0.191, "highest_NQR_line_MHz": 0.145}, "H16": {"Vzz_1e21_V_per_m2": 3.47, "asymmetry": 0.07, "isotope": "2H", "quadrupole_coupling_size_MHz": 0.24, "highest_NQR_line_MHz": 0.184}, "H17": {"Vzz_1e21_V_per_m2": 3.32, "asymmetry": 0.08, "isotope": "2H", "quadrupole_coupling_size_MHz": 0.23, "highest_NQR_line_MHz": 0.177}, "B": {"Vzz_1e21_V_per_m2": 3.24, "asymmetry": 0.4, "Vzz_axis": "at 90° to its shortest bond (to O)", "isotope": "11B", "quadrupole_coupling_size_MHz": 3.18, "highest_NQR_line_MHz": 1.63}, "O1": {"Vzz_1e21_V_per_m2": 10.6, "asymmetry": 0.04, "isotope": "17O", "quadrupole_coupling_size_MHz": 6.56, "highest_NQR_line_MHz": 1.97}, "O2": {"Vzz_1e21_V_per_m2": 9.98, "asymmetry": 0.36, "isotope": "17O", "quadrupole_coupling_size_MHz": 6.18, "highest_NQR_line_MHz": 1.81}, "N1": {"Vzz_1e21_V_per_m2": -9.65, "asymmetry": 0.38, "isotope": "14N", "quadrupole_coupling_size_MHz": 4.77, "highest_NQR_line_MHz": 4.03}, "N2": {"Vzz_1e21_V_per_m2": -8.44, "asymmetry": 0.3, "isotope": "14N", "quadrupole_coupling_size_MHz": 4.17, "highest_NQR_line_MHz": 3.44}}}, "structure": {"cell": {"a": 7.816, "b": 10.07, "c": 10.341, "alpha": 108.06, "beta": 106.83, "gamma": 104.47}, "sites": [["C", "2i", -0.006, 0.2788, 0.4444], ["C", "2i", 0.0089, 0.0306, 0.3527], ["C", "2i", 0.0293, 0.1949, 0.0424], ["C", "2i", 0.0901, 0.8735, 0.6054], ["C", "2i", 0.1853, 0.3441, 0.457], ["C", "2i", 0.1914, 0.0883, 0.3613], ["C", "2i", 0.1771, 0.4759, 0.1543], ["C", "2i", 0.1993, 0.3388, 0.1008], ["C", "2i", 0.2711, 0.5233, 0.8319], ["C", "2i", 0.286, 0.2463, 0.4139], ["C", "2i", 0.3052, 0.7593, 0.2721], ["C", "2i", 0.3302, 0.6127, 0.2128], ["C", "2i", 0.38, 0.3369, 0.1054], ["C", "2i", 0.4496, 0.5484, 0.5218], ["C", "2i", 0.4652, 0.525, 0.8369], ["C", "2i", 0.4916, 0.3899, 0.7847], ["H", "2i", 0.0239, 0.1089, 0.9443], ["H", "2i", 0.0644, 0.09, 0.6887], ["H", "2i", 0.1064, 0.7872, 0.9863], ["H", "2i", 0.0806, 0.6469, 0.5248], ["H", "2i", 0.0368, 0.4758, 0.1493], ["H", "2i", 0.0362, 0.1475, 0.125], ["H", "2i", 0.1676, 0.4083, 0.7867], ["H", "2i", 0.1538, 0.7453, 0.2274], ["H", "2i", 0.2354, 0.9239, 0.6148], ["H", "2i", 0.2138, 0.578, 0.7627], ["H", "2i", 0.268, 0.017, 0.3283], ["H", "2i", 0.2799, 0.5825, 0.9433], ["H", "2i", 0.3566, 0.8047, 0.3933], ["H", "2i", 0.372, 0.2842, 0.7441], ["H", "2i", 0.3879, 0.8422, 0.2436], ["H", "2i", 0.4311, 0.026, 0.8925], ["H", "2i", 0.4997, 0.8119, 0.7441], ["B", "2i", 0.4197, 0.1869, 0.0549], ["O", "2i", 0.3952, 0.1145, 0.9123], ["O", "2i", 0.486, 0.1288, 0.1552], ["N", "2i", 0.2677, 0.4927, 0.5081], ["N", "2i", 0.464, 0.3012, 0.4215]], "relaxed_in": "r²SCAN+rVV10", "starting_structure": "a measured one from the Crystallography Open Database"}, "ground_state": {"method": "r²SCAN+rVV10", "program": "dft", "energy_above_hull_meV_per_atom": 167, "magnetic_order": "none"}, "notes_on_the_results": {"notes": ["By Löwdin's projections, B's p orbital along the axis of Vzz holds 0.46 electrons, and the two across it 0.66 each on average. These counts move charge from anions to cations, so they compare only between sites with like neighbours, and to about 0.03 electron. In our tests such counts followed large changes of a gradient, but not always those of about 10%.", "The remaining notes are on the crystal's structure and ground state.", "Its volume ends 8% smaller than in the measured structure from which it began. The calculation leaves out thermal and zero-point expansion.", "In our tests on crystals of molecules, so narrow a gap in r²SCAN+rVV10 was typically 25 to 40% narrower than HSE06's, which may itself be too narrow."]}, "run_times": {"this_property": ["r²SCAN+rVV10 single point with electric field gradients (76 atoms, 80 k-points): 34 s on 16 vCPUs (AMD EPYC).", "r²SCAN+rVV10 single point (76 atoms, 80 k-points): 65 s on 16 vCPUs (AMD EPYC).", "Together these used 26 vCPU-minutes."]}}